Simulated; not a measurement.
{"formula": "Ti4VMn5", "space_group": "P4/mmm", "property": "electric field gradients and quadrupole couplings", "method": {"name": "r²SCAN", "program": "dft", "known_error": "In our tests on 74 crystals, none a known magnet or with a U, 83 quadrupole couplings lay typically 10% from the measured ones, but small ones can be far off, and in four salts with nearly degenerate d orbitals Fe's Mössbauer splittings were mostly 1.6 to 3 times too large."}, "notes": ["The gradients are for atoms at rest. Vzz is the tensor's principal value of largest size. A coupling is the size of eQVzz/h, for the isotope's tabulated quadrupole moment Q (Stone, IAEA, INDC(NDS)-0833, 2021). A site's number counts its element's sites in the structure's order.", "The gradients are those of the magnetic state, whose order, uneven filling of the orbitals or slight distortion can give a site a gradient or an asymmetry that the structure's symmetry forbids. Where it makes a site's atoms differ, the largest is given. An NQR line leaves out the hyperfine field of that order, which would split it.", "The remaining notes are on the crystal's structure and ground state.", "r²SCAN can give a metal moments that are too large, or that the real one lacks, and can choose the wrong order."], "caution": "Some of these results are doubtful; see the notes after them.", "values": {"sites": {"Ti1": {"Vzz_1e21_V_per_m2": -0.06, "asymmetry": 0.0, "isotope": "49Ti", "quadrupole_coupling_size_MHz": 0.341, "highest_NQR_line_MHz": 0.073}, "Ti2": {"Vzz_1e21_V_per_m2": 0.13, "asymmetry": 0.0, "isotope": "49Ti", "quadrupole_coupling_size_MHz": 0.795, "highest_NQR_line_MHz": 0.17}, "V": {"Vzz_1e21_V_per_m2": -0.13, "asymmetry": 0.0, "Vzz_axis": "along c", "isotope": "51V", "quadrupole_coupling_size_MHz": 0.16, "highest_NQR_line_MHz": 0.034}, "Mn1": {"Vzz_1e21_V_per_m2": -1.02, "asymmetry": 0.0, "isotope": "55Mn", "quadrupole_coupling_size_MHz": 8.14, "highest_NQR_line_MHz": 2.44}, "Mn2": {"Vzz_1e21_V_per_m2": -1.02, "asymmetry": 0.0, "isotope": "55Mn", "quadrupole_coupling_size_MHz": 8.14, "highest_NQR_line_MHz": 2.44}, "Mn3": {"Vzz_1e21_V_per_m2": 1.76, "asymmetry": 0.0, "isotope": "55Mn", "quadrupole_coupling_size_MHz": 14.0, "highest_NQR_line_MHz": 4.21}}}, "structure": {"cell": {"a": 3.008, "c": 15.14}, "sites": [["Ti", "2g", 0, 0, 0.2019], ["Ti", "2g", 0, 0, 0.3951], ["V", "1a", 0, 0, 0], ["Mn", "1d", 0.5, 0.5, 0.5], ["Mn", "2h", 0.5, 0.5, 0.0945], ["Mn", "2h", 0.5, 0.5, 0.2987]], "relaxed_in": "r²SCAN", "starting_structure": "a calculated one from the Alexandria database"}, "ground_state": {"method": "r²SCAN", "program": "dft", "energy_above_hull_meV_per_atom": 1, "magnetic_order": "ferrimagnetic"}, "notes_on_the_results": {"notes": ["At V, a coarser mesh of k-points changes the gradient by 10%.", "By Löwdin's projections, V's d orbitals hold 3.94 electrons, and dxy + dx²−y² − (dxz + dyz)/2 − dz² is −0.01, with z along the axis of Vzz. These counts move charge from anions to cations, so they compare only between sites with like neighbours, and to about 0.03 electron. A positive imbalance makes Vzz more positive, but uneven p orbitals, which aren't counted, often outweigh it.", "At Ti1, Ti2, Mn1, Mn2 and Mn3, a coarser mesh of k-points may change the gradient by up to a quarter, or by 0.04 × 10²¹ V/m² where it is small."]}, "run_times": {"this_property": ["r²SCAN single point with electric field gradients, 2 runs (10 atoms, spin-polarised): 48 s (1,350 k-points) and 89 s (2,888 k-points) on 16 vCPUs (AMD EPYC).", "r²SCAN single point (10 atoms, 676 k-points, spin-polarised): 34 s on 16 vCPUs (AMD EPYC).", "Together these used 46 vCPU-minutes."]}}